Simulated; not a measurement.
{"material": "amorphous Mg₀.₈Y₀.₂O₁.₁ on 4H-SiC", "family": "amorphous insulators on GaN and silicon carbide", "design": {"channel": "4H-SiC", "host": "Mg", "guest": "Y", "share": 0.2, "nitrogen": 0}, "what": "one periodic stack of amorphous Mg₀.₈Y₀.₂O₁.₁ and 4H-SiC(0001), with two interfaces", "formula": "Mg40Y10C120H24O67Si120", "method": "Quenched from the melt with the learned potential PET-MAD, and partly relaxed in r²SCAN with the channel's inner planes held. The barriers use this stack's line-up, HSE06 edges for the channel, and dielectric-dependent PBE0 edges for the vibrating glass. The channel is two mirrored halves, whose backs are capped with hydrogen and face each other across a gap.", "check_against_measurements": {"summary": "Barriers for holes were compared with 18 photoemission values from three groups, mostly of simple oxides on GaN. A change of insulator within one group's values was 0.63 eV off, against 1.03 eV for predicting no change, but among the metal oxides alone it was hardly better than predicting no change. Barriers for electrons failed the same check (1.6 eV off, no better than no change), and oxynitrides, the interface's own dipole and the other properties are unchecked.", "properties": {"barrier for holes": {"bar": "missed, with an error in a change of 0.63 eV, where 0.5 was allowed and predicting no change gives 1.03", "least_change_taken_as_resolved": "0.65 eV"}}, "failed": {"barrier for electrons": "an error in a change of 1.63 eV, against a bar of 0.50 and 1.60 for predicting no change"}}, "known_limit": "Against 12 measured cases on GaN and SiC, ten of this method's conduction edges were within about 0.8 eV, as often high as low. MgO's was about 3 eV too low, and that of an oxide of Al and Ti 1.5 eV too high. So a change in the barrier for electrons between insulators was no better than predicting none.", "caveats": ["By our own rule, a cell is partly crystallised if its cations' strongest Bragg peak is over half a perfect crystal's. Glassy ones have 0.15 to 0.4 of it, and some lie between.", "The hybrid's gaps of these glasses can miss those of real films by about 2 eV either way. Silica's is 9.9 eV against a measured 8.9 (Afanas'ev and Stesmans, 2000), and MgO's barriers on GaN are 2.3 eV for holes and 0.1 for electrons, against a measured 1.2 and 2.8 (Supardan and colleagues, 2019)."], "why_null": "On GaN, this method put the conduction edge about 3 eV too low for MgO, and 1.5 eV too high for an oxide of Al and Ti, so it gives no barrier for electrons for insulators like those.", "quench_ps": 13.8, "partly_crystallised": false, "strongest_bragg_peak_of_the_cations": 0.274, "barriers_ev": {"electrons": null, "holes": 2.486}, "r2scan_gap_at_one_k_point_ev": 2.784, "largest_force_left_ev_angstrom": 0.106, "structure_from_learned_potential": {"lattice_angstrom": [[9.228, 5.328, 0.0], [-9.228, 5.328, 0.0], [0.0, 0.0, 43.837]], "sites_fractional": [["Si", 0.0032, 0.5024, 0.6251], ["Si", 0.1676, 0.8336, 0.6243], ["Si", 0.0014, 0.0033, 0.6243], ["Si", 0.1698, 0.3375, 0.6253], ["Si", 0.3356, 0.6689, 0.626], ["Si", 0.3337, 0.1675, 0.6238], ["Si", 0.5023, 0.5029, 0.6258], ["Si", 0.6691, 0.8348, 0.6256], ["Si", 0.503, 0.0011, 0.6251], ["Si", 0.6681, 0.3349, 0.6247], ["Si", 0.8332, 0.6688, 0.6251], ["Si", 0.8361, 0.1686, 0.6248], ["C", 0.169, 0.668, 0.6109], ["C", 0.3352, 0.0006, 0.6109], ["C", 0.1678, 0.1697, 0.6106], ["C", 0.3359, 0.5028, 0.6114], ["C", 0.5019, 0.8342, 0.6112], ["C", 0.5014, 0.3355, 0.611], ["C", 0.6675, 0.668, 0.611], ["C", 0.8342, 0.0013, 0.6107], ["C", 0.6687, 0.1684, 0.611], ["C", 0.8354, 0.5023, 0.6113], ["C", 0.0008, 0.8351, 0.611], ["C", 0.0023, 0.3356, 0.6109], ["Si", 0.1672, 0.6667, 0.5677], ["Si", 0.3337, 0.9999, 0.5676], ["Si", 0.1667, 0.1674, 0.5675], ["Si", 0.3338, 0.5006, 0.5679], ["Si", 0.5002, 0.8333, 0.5679], ["Si", 0.5002, 0.3339, 0.5677], ["Si", 0.6665, 0.6668, 0.5678], ["Si", 0.8331, 0.0, 0.5676], ["Si", 0.6669, 0.1668, 0.5677], ["Si", 0.8337, 0.5004, 0.5678], ["Si", 0.9999, 0.8334, 0.5676], ["Si", 0.0004, 0.3337, 0.5677], ["C", 0.1667, 0.5, 0.5535], ["C", 0.3333, 0.8333, 0.5535], ["C", 0.1667, 1.0, 0.5535], ["C", 0.3333, 0.3333, 0.5535], ["C", 0.5, 0.6667, 0.5535], ["C", 0.5, 0.1667, 0.5535], ["C", 0.6667, 0.5, 0.5535], ["C", 0.8333, 0.8333, 0.5535], ["C", 0.6667, 1.0, 0.5535], ["C", 0.8333, 0.3333, 0.5535], ["C", 0.0, 0.6667, 0.5535], ["C", 0.0, 0.1667, 0.5535], ["Si", 0.1667, 0.5, 0.5103], ["Si", 0.3333, 0.8333, 0.5103], ["Si", 0.1667, 1.0, 0.5103], ["Si", 0.3333, 0.3333, 0.5103], ["Si", 0.5, 0.6667, 0.5103], ["Si", 0.5, 0.1667, 0.5103], ["Si", 0.6667, 0.5, 0.5103], ["Si", 0.8333, 0.8333, 0.5103], ["Si", 0.6667, 1.0, 0.5103], ["Si", 0.8333, 0.3333, 0.5103], ["Si", 0.0, 0.6667, 0.5103], ["Si", 0.0, 0.1667, 0.5103], ["C", 0.1667, 0.6667, 0.4959], ["C", 0.3333, 0.0, 0.4959], ["C", 0.1667, 0.1667, 0.4959], ["C", 0.3333, 0.5, 0.4959], ["C", 0.5, 0.8333, 0.4959], ["C", 0.5, 0.3333, 0.4959], ["C", 0.6667, 0.6667, 0.4959], ["C", 0.8333, 0.0, 0.4959], ["C", 0.6667, 0.1667, 0.4959], ["C", 0.8333, 0.5, 0.4959], ["C", 0.0, 0.8333, 0.4959], ["C", 0.0, 0.3333, 0.4959], ["Si", 0.1667, 0.6667, 0.4528], ["Si", 0.3333, 0.0, 0.4528], ["Si", 0.1667, 0.1667, 0.4528], ["Si", 0.3333, 0.5, 0.4528], ["Si", 0.5, 0.8333, 0.4528], ["Si", 0.5, 0.3333, 0.4528], ["Si", 0.6667, 0.6667, 0.4528], ["Si", 0.8333, 0.0, 0.4528], ["Si", 0.6667, 0.1667, 0.4528], ["Si", 0.8333, 0.5, 0.4528], ["Si", 0.0, 0.8333, 0.4528], ["Si", 0.0, 0.3333, 0.4528], ["C", 1.0, 0.5, 0.4386], ["C", 0.1667, 0.8333, 0.4386], ["C", 0.0, 0.0, 0.4386], ["C", 0.1667, 0.3333, 0.4386], ["C", 0.3333, 0.6667, 0.4386], ["C", 0.3333, 0.1667, 0.4386], ["C", 0.5, 0.5, 0.4386], ["C", 0.6667, 0.8333, 0.4386], ["C", 0.5, 1.0, 0.4386], ["C", 0.6667, 0.3333, 0.4386], ["C", 0.8333, 0.6667, 0.4386], ["C", 0.8333, 0.1667, 0.4386], ["Si", 1.0, 0.5, 0.3954], ["Si", 0.1667, 0.8333, 0.3954], ["Si", 0.0, 0.0, 0.3954], ["Si", 0.1667, 0.3333, 0.3954], ["Si", 0.3333, 0.6667, 0.3954], ["Si", 0.3333, 0.1667, 0.3954], ["Si", 0.5, 0.5, 0.3954], ["Si", 0.6667, 0.8333, 0.3954], ["Si", 0.5, 1.0, 0.3954], ["Si", 0.6667, 0.3333, 0.3954], ["Si", 0.8333, 0.6667, 0.3954], ["Si", 0.8333, 0.1667, 0.3954], ["C", 0.1667, 0.6667, 0.381], ["C", 0.3333, 0.0, 0.381], ["C", 0.1667, 0.1667, 0.381], ["C", 0.3333, 0.5, 0.381], ["C", 0.5, 0.8333, 0.381], ["C", 0.5, 0.3333, 0.381], ["C", 0.6667, 0.6667, 0.381], ["C", 0.8333, 0.0, 0.381], ["C", 0.6667, 0.1667, 0.381], ["C", 0.8333, 0.5, 0.381], ["C", 0.0, 0.8333, 0.381], ["C", 0.0, 0.3333, 0.381], ["H", 0.1667, 0.6667, 0.3566], ["H", 0.3333, 0.0, 0.3566], ["H", 0.1667, 0.1667, 0.3566], ["H", 0.3333, 0.5, 0.3566], ["H", 0.5, 0.8333, 0.3566], ["H", 0.5, 0.3333, 0.3566], ["H", 0.6667, 0.6667, 0.3566], ["H", 0.8333, 0.0, 0.3566], ["H", 0.6667, 0.1667, 0.3566], ["H", 0.8333, 0.5, 0.3566], ["H", 0.0, 0.8333, 0.3566], ["H", 0.0, 0.3333, 0.3566], ["Si", 0.0001, 0.5025, 0.0005], ["Si", 0.1683, 0.8383, 0.0], ["Si", 0.0021, 0.0045, 0.001], ["Si", 0.1638, 0.3373, 0.0002], ["Si", 0.3343, 0.6706, 0.9999], ["Si", 0.3346, 0.1706, 0.9994], ["Si", 0.4974, 0.5049, 0.0002], ["Si", 0.668, 0.8387, 0.9994], ["Si", 0.5015, 0.0065, 0.9986], ["Si", 0.6684, 0.3444, 0.9982], ["Si", 0.8347, 0.6723, 0.0003], ["Si", 0.8342, 0.1703, 0.9989], ["C", 0.1672, 0.6708, 0.014], ["C", 0.3342, 0.0043, 0.0138], ["C", 0.1692, 0.1717, 0.0141], ["C", 0.3319, 0.503, 0.0144], ["C", 0.5014, 0.8392, 0.0138], ["C", 0.4998, 0.338, 0.0136], ["C", 0.6661, 0.6701, 0.0138], ["C", 0.834, 0.004, 0.0142], ["C", 0.6678, 0.1739, 0.0124], ["C", 0.8341, 0.5049, 0.0142], ["C", 0.0019, 0.8371, 0.0145], ["C", 0.9984, 0.3357, 0.0146], ["Si", 0.1668, 0.6675, 0.0574], ["Si", 0.3335, 0.0007, 0.0573], ["Si", 0.1675, 0.1677, 0.0574], ["Si", 0.3331, 0.5005, 0.0575], ["Si", 0.5004, 0.8347, 0.0571], ["Si", 0.4999, 0.334, 0.0572], ["Si", 0.6664, 0.6672, 0.0573], ["Si", 0.8331, 0.0007, 0.0573], ["Si", 0.6669, 0.168, 0.0566], ["Si", 0.8331, 0.5004, 0.0574], ["Si", 0.0004, 0.8337, 0.0576], ["Si", 0.9995, 0.3334, 0.0575], ["C", 0.1667, 0.5, 0.0717], ["C", 0.3333, 0.8333, 0.0717], ["C", 0.1667, 1.0, 0.0717], ["C", 0.3333, 0.3333, 0.0717], ["C", 0.5, 0.6667, 0.0717], ["C", 0.5, 0.1667, 0.0717], ["C", 0.6667, 0.5, 0.0717], ["C", 0.8333, 0.8333, 0.0717], ["C", 0.6667, 1.0, 0.0717], ["C", 0.8333, 0.3333, 0.0717], ["C", 0.0, 0.6667, 0.0717], ["C", 0.0, 0.1667, 0.0717], ["Si", 0.1667, 0.5, 0.1149], ["Si", 0.3333, 0.8333, 0.1149], ["Si", 0.1667, 1.0, 0.1149], ["Si", 0.3333, 0.3333, 0.1149], ["Si", 0.5, 0.6667, 0.1149], ["Si", 0.5, 0.1667, 0.1149], ["Si", 0.6667, 0.5, 0.1149], ["Si", 0.8333, 0.8333, 0.1149], ["Si", 0.6667, 1.0, 0.1149], ["Si", 0.8333, 0.3333, 0.1149], ["Si", 0.0, 0.6667, 0.1149], ["Si", 0.0, 0.1667, 0.1149], ["C", 0.1667, 0.6667, 0.1293], ["C", 0.3333, 0.0, 0.1293], ["C", 0.1667, 0.1667, 0.1293], ["C", 0.3333, 0.5, 0.1293], ["C", 0.5, 0.8333, 0.1293], ["C", 0.5, 0.3333, 0.1293], ["C", 0.6667, 0.6667, 0.1293], ["C", 0.8333, 0.0, 0.1293], ["C", 0.6667, 0.1667, 0.1293], ["C", 0.8333, 0.5, 0.1293], ["C", 0.0, 0.8333, 0.1293], ["C", 0.0, 0.3333, 0.1293], ["Si", 0.1667, 0.6667, 0.1723], ["Si", 0.3333, 0.0, 0.1723], ["Si", 0.1667, 0.1667, 0.1723], ["Si", 0.3333, 0.5, 0.1723], ["Si", 0.5, 0.8333, 0.1723], ["Si", 0.5, 0.3333, 0.1723], ["Si", 0.6667, 0.6667, 0.1723], ["Si", 0.8333, 0.0, 0.1723], ["Si", 0.6667, 0.1667, 0.1723], ["Si", 0.8333, 0.5, 0.1723], ["Si", 0.0, 0.8333, 0.1723], ["Si", 0.0, 0.3333, 0.1723], ["C", 1.0, 0.5, 0.1865], ["C", 0.1667, 0.8333, 0.1865], ["C", 0.0, 0.0, 0.1865], ["C", 0.1667, 0.3333, 0.1865], ["C", 0.3333, 0.6667, 0.1865], ["C", 0.3333, 0.1667, 0.1865], ["C", 0.5, 0.5, 0.1865], ["C", 0.6667, 0.8333, 0.1865], ["C", 0.5, 1.0, 0.1865], ["C", 0.6667, 0.3333, 0.1865], ["C", 0.8333, 0.6667, 0.1865], ["C", 0.8333, 0.1667, 0.1865], ["Si", 1.0, 0.5, 0.2297], ["Si", 0.1667, 0.8333, 0.2297], ["Si", 0.0, 0.0, 0.2297], ["Si", 0.1667, 0.3333, 0.2297], ["Si", 0.3333, 0.6667, 0.2297], ["Si", 0.3333, 0.1667, 0.2297], ["Si", 0.5, 0.5, 0.2297], ["Si", 0.6667, 0.8333, 0.2297], ["Si", 0.5, 1.0, 0.2297], ["Si", 0.6667, 0.3333, 0.2297], ["Si", 0.8333, 0.6667, 0.2297], ["Si", 0.8333, 0.1667, 0.2297], ["C", 0.1667, 0.6667, 0.2441], ["C", 0.3333, 0.0, 0.2441], ["C", 0.1667, 0.1667, 0.2441], ["C", 0.3333, 0.5, 0.2441], ["C", 0.5, 0.8333, 0.2441], ["C", 0.5, 0.3333, 0.2441], ["C", 0.6667, 0.6667, 0.2441], ["C", 0.8333, 0.0, 0.2441], ["C", 0.6667, 0.1667, 0.2441], ["C", 0.8333, 0.5, 0.2441], ["C", 0.0, 0.8333, 0.2441], ["C", 0.0, 0.3333, 0.2441], ["H", 0.1667, 0.6667, 0.2685], ["H", 0.3333, 0.0, 0.2685], ["H", 0.1667, 0.1667, 0.2685], ["H", 0.3333, 0.5, 0.2685], ["H", 0.5, 0.8333, 0.2685], ["H", 0.5, 0.3333, 0.2685], ["H", 0.6667, 0.6667, 0.2685], ["H", 0.8333, 0.0, 0.2685], ["H", 0.6667, 0.1667, 0.2685], ["H", 0.8333, 0.5, 0.2685], ["H", 0.0, 0.8333, 0.2685], ["H", 0.0, 0.3333, 0.2685], ["Y", 0.1479, 0.0083, 0.9272], ["O", 0.2084, 0.6669, 0.7854], ["O", 0.8484, 0.3301, 0.7134], ["Mg", 0.8914, 0.6873, 0.871], ["Mg", 0.3432, 0.7394, 0.8271], ["Mg", 0.0461, 0.5409, 0.8803], ["O", 0.3341, 0.3147, 0.714], ["O", 0.7318, 0.7619, 0.7822], ["Mg", 0.537, 0.0325, 0.8073], ["O", 0.01, 0.5038, 0.6628], ["O", 0.6309, 0.4351, 0.7922], ["O", 0.6258, 0.6524, 0.907], ["Mg", 0.1575, 0.1661, 0.7444], ["Mg", 0.7421, 0.6038, 0.7642], ["O", 0.5448, 0.1518, 0.7734], ["O", 0.7314, 0.6852, 0.8458], ["O", 0.6659, 0.3348, 0.6624], ["Mg", 0.8685, 0.1558, 0.8176], ["Y", 0.0705, 0.1978, 0.8733], ["O", 0.3384, 0.1748, 0.9608], ["O", 0.1527, 0.0096, 0.716], ["Y", 0.7837, 0.948, 0.7539], ["O", 0.3771, 0.9335, 0.8354], ["O", 0.3407, 0.6758, 0.963], ["Mg", 0.4923, 0.33, 0.6847], ["O", 0.8474, 0.8419, 0.7157], ["O", 0.9997, 0.5009, 0.963], ["Mg", 0.3394, 0.4956, 0.693], ["Mg", 0.5848, 0.7427, 0.8086], ["Mg", 0.9421, 0.2917, 0.7469], ["O", 0.5056, 0.5036, 0.6636], ["O", 0.0031, 0.0079, 0.662], ["O", 0.733, 0.0706, 0.8854], ["Mg", 0.6681, 0.547, 0.94], ["O", 0.0143, 0.0034, 0.7746], ["O", 0.2978, 0.99, 0.8961], ["Mg", 0.3395, 0.8354, 0.941], ["Mg", 0.6812, 0.1701, 0.6889], ["Mg", 0.3184, 0.3398, 0.944], ["O", 0.1712, 0.523, 0.7216], ["O", 0.8394, 0.673, 0.9629], ["O", 0.37, 0.8477, 0.7209], ["Mg", 0.0152, 0.8571, 0.7448], ["Mg", 0.8437, 0.0026, 0.9425], ["Mg", 0.841, 0.0074, 0.6882], ["O", 0.4924, 0.0131, 0.9611], ["O", 0.5285, 0.7775, 0.8486], ["O", 0.8518, 0.4897, 0.8541], ["O", 0.1629, 0.5866, 0.8437], ["Y", 0.0099, 0.6179, 0.8141], ["O", 0.3295, 0.167, 0.6614], ["O", 0.1688, 0.8381, 0.9613], ["O", 0.8444, 0.1701, 0.9613], ["Mg", 0.1717, 0.4722, 0.8081], ["Mg", 0.6664, 0.6758, 0.694], ["O", 0.0803, 0.2805, 0.8242], ["O", 0.542, 0.8762, 0.7794], ["Mg", 0.5099, 0.7042, 0.9369], ["O", 0.4777, 0.4104, 0.8511], ["O", 0.1635, 0.8293, 0.662], ["O", 0.0268, 0.8045, 0.8379], ["O", 0.2953, 0.2552, 0.7792], ["Mg", 0.7681, 0.2713, 0.8739], ["Mg", 0.9975, 0.6615, 0.9448], ["O", 0.1722, 0.3414, 0.6632], ["Mg", 0.1333, 0.1364, 0.8085], ["Mg", 0.2137, 0.9462, 0.853], ["Mg", 0.74, 0.2938, 0.7895], ["Mg", 0.9969, 0.3428, 0.9407], ["O", 0.3904, 0.5671, 0.7998], ["O", 0.4901, 0.5084, 0.9617], ["O", 0.2524, 0.2421, 0.9057], ["O", 0.9493, 0.4316, 0.7795], ["Mg", 0.5436, 0.0178, 0.7439], ["Mg", 0.4153, 0.3993, 0.8092], ["Y", 0.3754, 0.6765, 0.7531], ["O", 0.4448, 0.8043, 0.9089], ["O", 0.3362, 0.6705, 0.6638], ["O", 0.5189, 0.1796, 0.7124], ["Mg", 0.1665, 0.1734, 0.6862], ["O", 0.8411, 0.1701, 0.6623], ["O", 0.0056, 0.005, 0.964], ["O", 0.0133, 0.6836, 0.9025], ["O", 0.0283, 0.6972, 0.7142], ["O", 0.1585, 0.34, 0.9628], ["O", 0.674, 0.8425, 0.962], ["O", 0.7085, 0.1917, 0.8297], ["O", 0.0108, 0.1831, 0.7179], ["Mg", 0.8982, 0.844, 0.8116], ["O", 0.4996, 0.6678, 0.7149], ["O", 0.6617, 0.3626, 0.9606], ["O", 0.2194, 0.13, 0.8474], ["O", 0.9889, 0.3483, 0.8954], ["O", 0.8312, 0.6732, 0.6629], ["Mg", 0.997, 0.8413, 0.6856], ["Y", 0.488, 0.2988, 0.7508], ["Mg", 0.6735, 0.4743, 0.837], ["Mg", 0.3917, 0.2301, 0.8765], ["Mg", 0.0085, 0.3364, 0.6878], ["Y", 0.3283, 0.9956, 0.6943], ["O", 0.9506, 0.9944, 0.9035], ["Mg", 0.5274, 0.5977, 0.8678], ["Y", 0.7497, 0.8869, 0.8744], ["O", 0.5721, 0.2258, 0.8938], ["O", 0.8932, 0.0023, 0.8362], ["Y", 0.4977, 0.9797, 0.8799], ["O", 0.6771, 0.0025, 0.7143], ["O", 0.6609, 0.503, 0.7237], ["O", 0.9495, 0.6959, 0.7734], ["Mg", 0.0601, 0.6038, 0.751], ["Mg", 0.5309, 0.188, 0.9384], ["O", 0.6741, 0.8364, 0.6632], ["Mg", 0.5131, 0.834, 0.6893], ["Mg", 0.1737, 0.6644, 0.6893], ["O", 0.5081, 0.0004, 0.6627], ["Y", 0.8331, 0.5051, 0.6954], ["O", 0.8135, 0.1435, 0.775]]}, "structure_after_r2scan": {"lattice_angstrom": [[9.228, 5.328, 0.0], [-9.228, 5.328, 0.0], [0.0, 0.0, 43.837]], "sites_fractional": [["Si", 0.0027, 0.4986, 0.6253], ["Si", 0.1667, 0.8303, 0.6245], ["Si", 0.0008, 1.0, 0.6247], ["Si", 0.169, 0.3336, 0.6257], ["Si", 0.3352, 0.6655, 0.626], ["Si", 0.3339, 0.1652, 0.6249], ["Si", 0.501, 0.4985, 0.6262], ["Si", 0.6683, 0.8317, 0.6257], ["Si", 0.5025, 0.9978, 0.6256], ["Si", 0.6658, 0.3299, 0.6254], ["Si", 0.8321, 0.6654, 0.625], ["Si", 0.8356, 0.1658, 0.6256], ["C", 0.1684, 0.6651, 0.6109], ["C", 0.3347, 0.9984, 0.6113], ["C", 0.1678, 0.1666, 0.611], ["C", 0.3351, 0.4993, 0.6116], ["C", 0.5014, 0.8316, 0.6113], ["C", 0.5007, 0.3323, 0.6112], ["C", 0.6662, 0.6647, 0.6111], ["C", 0.8339, 0.999, 0.611], ["C", 0.6682, 0.1653, 0.6113], ["C", 0.834, 0.4983, 0.6117], ["C", 0.0002, 0.8322, 0.611], ["C", 0.0018, 0.3322, 0.6112], ["Si", 0.1671, 0.6662, 0.5678], ["Si", 0.3337, 0.9997, 0.5679], ["Si", 0.1668, 0.1668, 0.5678], ["Si", 0.3337, 0.4999, 0.5681], ["Si", 0.5002, 0.8329, 0.568], ["Si", 0.5001, 0.3333, 0.5679], ["Si", 0.6662, 0.6662, 0.5679], ["Si", 0.8332, 0.9998, 0.5679], ["Si", 0.6669, 0.1663, 0.568], ["Si", 0.8334, 0.4996, 0.5681], ["Si", 0.9998, 0.8331, 0.5678], ["Si", 0.0003, 0.333, 0.5679], ["C", 0.1667, 0.5, 0.5535], ["C", 0.3333, 0.8333, 0.5535], ["C", 0.1667, 1.0, 0.5535], ["C", 0.3333, 0.3333, 0.5535], ["C", 0.5, 0.6667, 0.5535], ["C", 0.5, 0.1667, 0.5535], ["C", 0.6667, 0.5, 0.5535], ["C", 0.8333, 0.8333, 0.5535], ["C", 0.6667, 1.0, 0.5535], ["C", 0.8333, 0.3333, 0.5535], ["C", 0.0, 0.6667, 0.5535], ["C", 0.0, 0.1667, 0.5535], ["Si", 0.1667, 0.5, 0.5103], ["Si", 0.3333, 0.8333, 0.5103], ["Si", 0.1667, 1.0, 0.5103], ["Si", 0.3333, 0.3333, 0.5103], ["Si", 0.5, 0.6667, 0.5103], ["Si", 0.5, 0.1667, 0.5103], ["Si", 0.6667, 0.5, 0.5103], ["Si", 0.8333, 0.8333, 0.5103], ["Si", 0.6667, 1.0, 0.5103], ["Si", 0.8333, 0.3333, 0.5103], ["Si", 0.0, 0.6667, 0.5103], ["Si", 0.0, 0.1667, 0.5103], ["C", 0.1667, 0.6667, 0.4959], ["C", 0.3333, 0.0, 0.4959], ["C", 0.1667, 0.1667, 0.4959], ["C", 0.3333, 0.5, 0.4959], ["C", 0.5, 0.8333, 0.4959], ["C", 0.5, 0.3333, 0.4959], ["C", 0.6667, 0.6667, 0.4959], ["C", 0.8333, 0.0, 0.4959], ["C", 0.6667, 0.1667, 0.4959], ["C", 0.8333, 0.5, 0.4959], ["C", 0.0, 0.8333, 0.4959], ["C", 0.0, 0.3333, 0.4959], ["Si", 0.1667, 0.6667, 0.4528], ["Si", 0.3333, 0.0, 0.4528], ["Si", 0.1667, 0.1667, 0.4528], ["Si", 0.3333, 0.5, 0.4528], ["Si", 0.5, 0.8333, 0.4528], ["Si", 0.5, 0.3333, 0.4528], ["Si", 0.6667, 0.6667, 0.4528], ["Si", 0.8333, 0.0, 0.4528], ["Si", 0.6667, 0.1667, 0.4528], ["Si", 0.8333, 0.5, 0.4528], ["Si", 0.0, 0.8333, 0.4528], ["Si", 0.0, 0.3333, 0.4528], ["C", 1.0, 0.5, 0.4386], ["C", 0.1667, 0.8333, 0.4386], ["C", 0.0, 0.0, 0.4386], ["C", 0.1667, 0.3333, 0.4386], ["C", 0.3333, 0.6667, 0.4386], ["C", 0.3333, 0.1667, 0.4386], ["C", 0.5, 0.5, 0.4386], ["C", 0.6667, 0.8333, 0.4386], ["C", 0.5, 1.0, 0.4386], ["C", 0.6667, 0.3333, 0.4386], ["C", 0.8333, 0.6667, 0.4386], ["C", 0.8333, 0.1667, 0.4386], ["Si", 1.0, 0.5, 0.3954], ["Si", 0.1667, 0.8333, 0.3954], ["Si", 0.0, 0.0, 0.3954], ["Si", 0.1667, 0.3333, 0.3954], ["Si", 0.3333, 0.6667, 0.3954], ["Si", 0.3333, 0.1667, 0.3954], ["Si", 0.5, 0.5, 0.3954], ["Si", 0.6667, 0.8333, 0.3954], ["Si", 0.5, 1.0, 0.3954], ["Si", 0.6667, 0.3333, 0.3954], ["Si", 0.8333, 0.6667, 0.3954], ["Si", 0.8333, 0.1667, 0.3954], ["C", 0.1667, 0.6667, 0.381], ["C", 0.3333, 0.0, 0.381], ["C", 0.1667, 0.1667, 0.381], ["C", 0.3333, 0.5, 0.381], ["C", 0.5, 0.8333, 0.381], ["C", 0.5, 0.3333, 0.381], ["C", 0.6667, 0.6667, 0.381], ["C", 0.8333, 0.0, 0.381], ["C", 0.6667, 0.1667, 0.381], ["C", 0.8333, 0.5, 0.381], ["C", 0.0, 0.8333, 0.381], ["C", 0.0, 0.3333, 0.381], ["H", 0.1667, 0.6667, 0.3566], ["H", 0.3333, 0.0, 0.3566], ["H", 0.1667, 0.1667, 0.3566], ["H", 0.3333, 0.5, 0.3566], ["H", 0.5, 0.8333, 0.3566], ["H", 0.5, 0.3333, 0.3566], ["H", 0.6667, 0.6667, 0.3566], ["H", 0.8333, 0.0, 0.3566], ["H", 0.6667, 0.1667, 0.3566], ["H", 0.8333, 0.5, 0.3566], ["H", 0.0, 0.8333, 0.3566], ["H", 0.0, 0.3333, 0.3566], ["Si", 0.9981, 0.4981, 0.0005], ["Si", 0.1641, 0.8332, 0.0001], ["Si", 0.9968, 0.0015, 0.9999], ["Si", 0.1623, 0.3338, 0.0002], ["Si", 0.3316, 0.6665, 0.0004], ["Si", 0.3318, 0.1658, 0.9997], ["Si", 0.4949, 0.5009, 0.0003], ["Si", 0.6651, 0.835, 0.999], ["Si", 0.4977, 0.9999, 0.9986], ["Si", 0.6657, 0.3397, 0.9983], ["Si", 0.8327, 0.6687, 0.0001], ["Si", 0.8311, 0.1664, 0.9988], ["C", 0.1645, 0.667, 0.0143], ["C", 0.3313, 0.9996, 0.0137], ["C", 0.1658, 0.1674, 0.0138], ["C", 0.3299, 0.4995, 0.0147], ["C", 0.4993, 0.8351, 0.014], ["C", 0.4976, 0.3343, 0.0137], ["C", 0.6643, 0.6669, 0.0135], ["C", 0.8306, 0.0006, 0.0141], ["C", 0.6646, 0.1695, 0.0122], ["C", 0.8323, 0.5014, 0.0141], ["C", 0.9988, 0.8351, 0.014], ["C", 0.9965, 0.3319, 0.0146], ["Si", 0.1662, 0.6668, 0.0573], ["Si", 0.3329, 0.9997, 0.0571], ["Si", 0.1667, 0.1668, 0.0571], ["Si", 0.3327, 0.4998, 0.0575], ["Si", 0.5003, 0.8341, 0.057], ["Si", 0.4995, 0.3334, 0.0571], ["Si", 0.6662, 0.6667, 0.0571], ["Si", 0.8326, 0.0001, 0.0571], ["Si", 0.6664, 0.1672, 0.0565], ["Si", 0.8328, 0.4998, 0.0572], ["Si", 0.9999, 0.8335, 0.0573], ["Si", 0.9992, 0.3327, 0.0574], ["C", 0.1667, 0.5, 0.0717], ["C", 0.3333, 0.8333, 0.0717], ["C", 0.1667, 1.0, 0.0717], ["C", 0.3333, 0.3333, 0.0717], ["C", 0.5, 0.6667, 0.0717], ["C", 0.5, 0.1667, 0.0717], ["C", 0.6667, 0.5, 0.0717], ["C", 0.8333, 0.8333, 0.0717], ["C", 0.6667, 1.0, 0.0717], ["C", 0.8333, 0.3333, 0.0717], ["C", 0.0, 0.6667, 0.0717], ["C", 0.0, 0.1667, 0.0717], ["Si", 0.1667, 0.5, 0.1149], ["Si", 0.3333, 0.8333, 0.1149], ["Si", 0.1667, 1.0, 0.1149], ["Si", 0.3333, 0.3333, 0.1149], ["Si", 0.5, 0.6667, 0.1149], ["Si", 0.5, 0.1667, 0.1149], ["Si", 0.6667, 0.5, 0.1149], ["Si", 0.8333, 0.8333, 0.1149], ["Si", 0.6667, 1.0, 0.1149], ["Si", 0.8333, 0.3333, 0.1149], ["Si", 0.0, 0.6667, 0.1149], ["Si", 0.0, 0.1667, 0.1149], ["C", 0.1667, 0.6667, 0.1293], ["C", 0.3333, 0.0, 0.1293], ["C", 0.1667, 0.1667, 0.1293], ["C", 0.3333, 0.5, 0.1293], ["C", 0.5, 0.8333, 0.1293], ["C", 0.5, 0.3333, 0.1293], ["C", 0.6667, 0.6667, 0.1293], ["C", 0.8333, 0.0, 0.1293], ["C", 0.6667, 0.1667, 0.1293], ["C", 0.8333, 0.5, 0.1293], ["C", 0.0, 0.8333, 0.1293], ["C", 0.0, 0.3333, 0.1293], ["Si", 0.1667, 0.6667, 0.1723], ["Si", 0.3333, 0.0, 0.1723], ["Si", 0.1667, 0.1667, 0.1723], ["Si", 0.3333, 0.5, 0.1723], ["Si", 0.5, 0.8333, 0.1723], ["Si", 0.5, 0.3333, 0.1723], ["Si", 0.6667, 0.6667, 0.1723], ["Si", 0.8333, 0.0, 0.1723], ["Si", 0.6667, 0.1667, 0.1723], ["Si", 0.8333, 0.5, 0.1723], ["Si", 0.0, 0.8333, 0.1723], ["Si", 0.0, 0.3333, 0.1723], ["C", 1.0, 0.5, 0.1865], ["C", 0.1667, 0.8333, 0.1865], ["C", 0.0, 0.0, 0.1865], ["C", 0.1667, 0.3333, 0.1865], ["C", 0.3333, 0.6667, 0.1865], ["C", 0.3333, 0.1667, 0.1865], ["C", 0.5, 0.5, 0.1865], ["C", 0.6667, 0.8333, 0.1865], ["C", 0.5, 1.0, 0.1865], ["C", 0.6667, 0.3333, 0.1865], ["C", 0.8333, 0.6667, 0.1865], ["C", 0.8333, 0.1667, 0.1865], ["Si", 1.0, 0.5, 0.2297], ["Si", 0.1667, 0.8333, 0.2297], ["Si", 0.0, 0.0, 0.2297], ["Si", 0.1667, 0.3333, 0.2297], ["Si", 0.3333, 0.6667, 0.2297], ["Si", 0.3333, 0.1667, 0.2297], ["Si", 0.5, 0.5, 0.2297], ["Si", 0.6667, 0.8333, 0.2297], ["Si", 0.5, 1.0, 0.2297], ["Si", 0.6667, 0.3333, 0.2297], ["Si", 0.8333, 0.6667, 0.2297], ["Si", 0.8333, 0.1667, 0.2297], ["C", 0.1667, 0.6667, 0.2441], ["C", 0.3333, 0.0, 0.2441], ["C", 0.1667, 0.1667, 0.2441], ["C", 0.3333, 0.5, 0.2441], ["C", 0.5, 0.8333, 0.2441], ["C", 0.5, 0.3333, 0.2441], ["C", 0.6667, 0.6667, 0.2441], ["C", 0.8333, 0.0, 0.2441], ["C", 0.6667, 0.1667, 0.2441], ["C", 0.8333, 0.5, 0.2441], ["C", 0.0, 0.8333, 0.2441], ["C", 0.0, 0.3333, 0.2441], ["H", 0.1667, 0.6667, 0.2685], ["H", 0.3333, 0.0, 0.2685], ["H", 0.1667, 0.1667, 0.2685], ["H", 0.3333, 0.5, 0.2685], ["H", 0.5, 0.8333, 0.2685], ["H", 0.5, 0.3333, 0.2685], ["H", 0.6667, 0.6667, 0.2685], ["H", 0.8333, 0.0, 0.2685], ["H", 0.6667, 0.1667, 0.2685], ["H", 0.8333, 0.5, 0.2685], ["H", 0.0, 0.8333, 0.2685], ["H", 0.0, 0.3333, 0.2685], ["Y", 0.1434, 0.9987, 0.9289], ["O", 0.1907, 0.6405, 0.7835], ["O", 0.8513, 0.3294, 0.7155], ["Mg", 0.8841, 0.6543, 0.8697], ["Mg", 0.327, 0.7019, 0.8276], ["Mg", 0.0332, 0.5079, 0.8788], ["O", 0.3277, 0.302, 0.7166], ["O", 0.708, 0.7161, 0.7821], ["Mg", 0.5302, 0.9912, 0.8087], ["O", 0.009, 0.4978, 0.6629], ["O", 0.6574, 0.4055, 0.7908], ["O", 0.6213, 0.6392, 0.9071], ["Mg", 0.1434, 0.1392, 0.7455], ["Mg", 0.7328, 0.5704, 0.7622], ["O", 0.5283, 0.1165, 0.7772], ["O", 0.7246, 0.6539, 0.8457], ["O", 0.6603, 0.3237, 0.6632], ["Mg", 0.8701, 0.1282, 0.8159], ["Y", 0.068, 0.1738, 0.8736], ["O", 0.3346, 0.1667, 0.9611], ["O", 0.1466, 0.9927, 0.7165], ["Y", 0.7571, 0.9022, 0.7536], ["O", 0.3668, 0.8982, 0.8371], ["O", 0.3361, 0.6693, 0.9637], ["Mg", 0.4944, 0.3279, 0.6891], ["O", 0.8405, 0.8237, 0.7152], ["O", 0.9975, 0.493, 0.9632], ["Mg", 0.3374, 0.4873, 0.6928], ["Mg", 0.5555, 0.691, 0.8073], ["Mg", 0.9131, 0.2448, 0.7465], ["O", 0.5027, 0.4958, 0.6641], ["O", 0.0024, 0.0022, 0.6625], ["O", 0.7219, 0.0268, 0.8942], ["Mg", 0.6643, 0.5387, 0.9407], ["O", 0.989, 0.9628, 0.7741], ["O", 0.2901, 0.9685, 0.8974], ["Mg", 0.3275, 0.8213, 0.9407], ["Mg", 0.6784, 0.1616, 0.69], ["Mg", 0.3159, 0.3305, 0.9439], ["O", 0.1701, 0.5092, 0.719], ["O", 0.8373, 0.6666, 0.9625], ["O", 0.3627, 0.8325, 0.72], ["Mg", 0.0081, 0.8291, 0.7442], ["Mg", 0.8228, 0.999, 0.9384], ["Mg", 0.8401, 0.0009, 0.6886], ["O", 0.4851, 0.9991, 0.9611], ["O", 0.5214, 0.7455, 0.8479], ["O", 0.8376, 0.4562, 0.8531], ["O", 0.143, 0.5492, 0.8419], ["Y", 0.9938, 0.5879, 0.8125], ["O", 0.3319, 0.1652, 0.6626], ["O", 0.1603, 0.8286, 0.9614], ["O", 0.8383, 0.1662, 0.9614], ["Mg", 0.1426, 0.4388, 0.8041], ["Mg", 0.6621, 0.6651, 0.6924], ["O", 0.0905, 0.2535, 0.8232], ["O", 0.5255, 0.8381, 0.7799], ["Mg", 0.5014, 0.6917, 0.9373], ["O", 0.4643, 0.3831, 0.8515], ["O", 0.1616, 0.8238, 0.6622], ["O", 0.0193, 0.7794, 0.8365], ["O", 0.2744, 0.206, 0.7816], ["Mg", 0.7621, 0.2382, 0.8755], ["Mg", 0.9913, 0.6487, 0.944], ["O", 0.1718, 0.3346, 0.6636], ["Mg", 0.1046, 0.0733, 0.8095], ["Mg", 0.205, 0.917, 0.8543], ["Mg", 0.729, 0.2589, 0.7919], ["Mg", 0.9954, 0.3345, 0.9412], ["O", 0.3602, 0.5236, 0.7999], ["O", 0.4862, 0.5016, 0.9618], ["O", 0.2499, 0.2291, 0.9056], ["O", 0.9485, 0.3874, 0.7814], ["Mg", 0.5334, 0.9984, 0.7444], ["Mg", 0.3222, 0.3296, 0.8184], ["Y", 0.3587, 0.6534, 0.752], ["O", 0.416, 0.769, 0.9083], ["O", 0.3365, 0.6656, 0.6636], ["O", 0.5158, 0.1631, 0.7159], ["Mg", 0.1659, 0.167, 0.6872], ["O", 0.8405, 0.1669, 0.6632], ["O", 0.9928, 0.0027, 0.9627], ["O", 0.0032, 0.65, 0.9015], ["O", 0.0247, 0.6825, 0.7139], ["O", 0.1583, 0.3348, 0.9628], ["O", 0.6668, 0.8365, 0.9617], ["O", 0.7053, 0.1458, 0.8327], ["O", 0.0055, 0.1679, 0.7179], ["Mg", 0.8729, 0.8006, 0.8111], ["O", 0.501, 0.6618, 0.7153], ["O", 0.6573, 0.3549, 0.9606], ["O", 0.2195, 0.1077, 0.8471], ["O", 0.9776, 0.3169, 0.8953], ["O", 0.8291, 0.6676, 0.6627], ["Mg", 0.9953, 0.8337, 0.6853], ["Y", 0.4751, 0.2702, 0.7561], ["Mg", 0.6566, 0.443, 0.8348], ["Mg", 0.3869, 0.2026, 0.8776], ["Mg", 0.0131, 0.3351, 0.6893], ["Y", 0.3272, 0.9893, 0.6944], ["O", 0.9535, 0.9724, 0.9012], ["Mg", 0.5228, 0.5717, 0.8683], ["Y", 0.7481, 0.8586, 0.8737], ["O", 0.5682, 0.1992, 0.8941], ["O", 0.8941, 0.9763, 0.8354], ["Y", 0.4895, 0.9504, 0.881], ["O", 0.6746, 0.993, 0.715], ["O", 0.6503, 0.4814, 0.7217], ["O", 0.9363, 0.6614, 0.7715], ["Mg", 0.0404, 0.5627, 0.7489], ["Mg", 0.5329, 0.1758, 0.9389], ["O", 0.6724, 0.8314, 0.6632], ["Mg", 0.5104, 0.8257, 0.6892], ["Mg", 0.175, 0.66, 0.6891], ["O", 0.5072, 0.9956, 0.6632], ["Y", 0.8306, 0.4972, 0.6939], ["O", 0.7901, 0.1008, 0.7754]]}, "definitions": "The barrier for holes is the channel's valence edge less the insulator's, and that for electrons is the insulator's conduction edge less the channel's. By our own rule, the glass's valence edge passes over one filled level for every 20 anions, which in oxides usually puts it 0.2 to 0.7 eV under the highest, and with nitrogen can put it further. Its conduction edge passes over up to as many empty levels that are spread over fewer than ten atoms.", "run_times": ["r²SCAN and HSE06 on the channel's crystal (8 atoms): 8 s on 16 vCPUs (Intel Xeon).", "melt, quench and vibrations of the glass with PET-MAD, 6 runs (126 atoms): 1,035 to 3,420 s each on 4 vCPUs (AMD EPYC, Intel Xeon).", "r²SCAN relaxation of the glass in the DFT code, 6 runs (126 atoms): 81 to 481 s each on 16 vCPUs (AMD EPYC, Intel Xeon).", "levels of the glass in the DFT code, once with HSE06 and twice with dielectric-dependent PBE0, 6 runs (126 atoms): 301 to 694 s each on 16 vCPUs (AMD EPYC, Intel Xeon).", "melt and quench of the insulator on the channel with PET-MAD, 10 runs (285 atoms): 640 to 1,549 s each on 16 vCPUs (AMD EPYC, Intel Xeon).", "r²SCAN relaxation of the stack in the DFT code, 10 runs (381 atoms): 188 to 906 s each on 16 vCPUs (Intel Xeon)."]}